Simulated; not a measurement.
{"formula": "MgPdAg", "space_group": "P6_3/mmc", "property": "plasma frequency and Fermi velocity", "method": {"name": "r²SCAN", "program": "The DFT code and BoltzTraP2 26.3.1", "known_error": "In our tests on 28 metals, its plasma frequencies missed the measured ones by 13% in the median and were mostly too high, most of all in the magnets Fe and FeSn, at 1.7 and 2.6 times the measured."}, "notes": ["BoltzTraP2 interpolated the bands from 2618 irreducible k-points. The sums over the Fermi surface are at 300 K, without spin–orbit coupling. The plasma frequency is Drude's, unscreened. All electrons are taken to have one mean free path λ, which isn't calculated. Correlations that make electrons heavier are left out."], "values": {"plasma_frequency_eV": 7.71, "rms_fermi_velocity_1e5_m_per_s": 10.9, "resistivity_times_mean_free_path_1e-16_ohm_m2": 9.28, "lowest_plasma_frequency_eV": 7.47, "highest_plasma_frequency_eV": 8.15, "resistivity_times_mean_free_path_along_best_axis_1e-16_ohm_m2": 8.25, "resistivity_times_mean_free_path_along_worst_axis_1e-16_ohm_m2": 9.9}, "structure": {"cell": {"a": 4.548, "c": 5.507}, "sites": [["Mg", "2c", "1/3", "2/3", 0.25], ["Pd", "2d", "1/3", "2/3", 0.75], ["Ag", "2a", 0, 0, 0]], "relaxed_in": "r²SCAN", "starting_structure": "a calculated one from the Alexandria database"}, "ground_state": {"method": "r²SCAN", "program": "dft", "energy_above_hull_meV_per_atom": 81, "magnetic_order": "none"}, "notes_on_the_results": {"notes": ["The plasma frequency is 7.47 eV in the ab plane and 8.15 along c, with a root mean square of 7.71. On their own k-mesh, these sums have 0.32 states per eV and atom at the Fermi level.", "The resistivity times λ is 9.90 × 10⁻¹⁶ Ω m² in the ab plane and 8.25 along c, with a harmonic mean of 9.28."]}, "run_times": {"this_property": ["r²SCAN single point with band energies, 6 runs (6 atoms, 567 k-points): from 18 s (bands at 70 k-points) to 71 s (bands at 320 k-points) on 4 vCPUs (Intel Xeon), summing to 4.4 min.", "r²SCAN single point with band energies, 4 runs (6 atoms, 567 k-points): from 4 s (bands at 396 k-points) to 36 s (bands at 1,309 k-points) on 16 vCPUs, summing to 92 s.", "BoltzTraP2, band interpolation and Boltzmann transport, 5 runs (6 atoms, 5 bands): from 11 s (70 irreducible k-points) to 60 s (2,618 irreducible k-points) on 4 vCPUs (Intel Xeon), summing to 1.9 min.", "Together these used 50 vCPU-minutes."]}}